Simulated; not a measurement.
{"formula": "KNpO2(NO3)3", "space_group": "C2/c", "property": "Mössbauer parameters", "of": {"nucleus": "237Np"}, "method": {"name": "r²SCAN", "program": "dft", "known_error": "In our tests its isomer shifts missed 6 measured ones by 6 mm/s on average, of a range of 92."}, "notes": ["The parameters are for atoms at rest. They are calculated with harder PAW data than usual. Velocities are for the γ ray of 59.54 keV. They are calculated without the U, on the structure and in the magnetic order that r²SCAN+U gave. The coupling is eQVzz, for the ground level's tabulated quadrupole moment Q of +3886 mb (Stone, IAEA, INDC(NDS)-0833, 2021).", "The isomer shift is against NpAl₂, from the density at the nucleus by a straight line that is fitted to the measured shifts of 6 sites. So few sites, of which only one is in a metal, make the known error itself unsure. The one of Np(VI) was missed by 16 mm/s when it was left out of the fit. We haven't compared this nucleus's calculated couplings with measured ones.", "Spin–orbit coupling is left out, which can move the gradients at and beside Np. In our tests it moved some heavy elements' by next to nothing, and Bi's in Bi₂Se₃ by over half.", "The gradients are those of the magnetic state, whose order, uneven filling of the orbitals or slight distortion can give a site a gradient or an asymmetry that the structure's symmetry forbids.", "The remaining notes are on the crystal's structure and ground state.", "The ground state's moments on neptunium are the spins alone, without the orbital moments that spin–orbit coupling brings. The real moments on neptunium, and their order, may be quite different, or they may vanish.", "With spin–orbit coupling a gap in r²SCAN+U is usually too narrow, so it needn't be nearer the real one than the gap without.", "r²SCAN+U can choose the wrong magnetic order, or give one to a crystal that really has none."], "caution": "The crystal's structure or ground state is in some doubt; see the notes after the results.", "values": {"sites": {"Np": {"isomer_shift_mm_per_s": -42, "quadrupole_coupling_mm_per_s": null}}}, "structure": {"cell": {"a": 13.43, "b": 9.684, "c": 7.818, "beta": 115.92}, "sites": [["K", "4c", 0.25, 0.25, 0], ["Np", "4e", 0, 0.2313, 0.25], ["N", "4e", 0, 0.529, 0.25], ["N", "8f", 0.1649, 0.0784, 0.5703], ["O", "4e", 0, 0.6541, 0.25], ["O", "8f", 0.0686, 0.4587, 0.3895], ["O", "8f", 0.0959, 0.232, 0.1556], ["O", "8f", 0.098, 0.0193, 0.4171], ["O", "8f", 0.1501, 0.2076, 0.5795], ["O", "8f", 0.2374, 0.0157, 0.6985]], "relaxed_in": "r²SCAN+U (U = 1 eV on Np)", "starting_structure": "a calculated one from the Materials Project"}, "ground_state": {"method": "r²SCAN+U", "program": "dft", "energy_above_hull_meV_per_atom": 0, "magnetic_order": "ferromagnetic", "kind_of_order_is_decided_in_this_method": false}, "notes_on_the_results": {"notes": ["At Np the calculation gives a quadrupole coupling eQVzz of +242.69 mm/s, from Vzz = +124 towards a neighbouring O and η = 0.06, with Vzz in 10²¹ V/m².", "No quadrupole coupling is given as a value, since the f shell may be partly filled, and this calculation can't be relied on for which of its orbitals are filled.", "No hyperfine field is given, since at Np it usually comes mostly from the 5f electrons' orbital moment, which needs spin–orbit coupling.", "The remaining notes are on the crystal's structure and ground state.", "The crystal's relaxation began in space group R-3c with 32 atoms in the primitive cell, and didn't keep that symmetry.", "The magnetic order is undecided, since the lowest states are too close to rank with confidence.", "The electrons with a U may settle in several states, and this is the lowest that a search found in this cell. An order of f orbitals can distort a crystal far more here than it really does."]}, "run_times": {"this_property": ["r²SCAN single point, 2 runs (32 atoms, spin-polarised): 24 s (24 k-points) and 40 s (80 k-points) on 16 vCPUs (AMD EPYC).", "r²SCAN single point with electric field gradients (32 atoms, 80 k-points, spin-polarised, 800 eV cutoff): 1.7 min on 16 vCPUs (AMD EPYC).", "Together these used 44 vCPU-minutes."]}}